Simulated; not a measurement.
{"conductor": "NiSi (MnP type)", "space_group": "Pnma", "boundary": "(011) twin boundary", "disorientation_deg": 62, "guest": "Mg in place of Ni", "series": ["The resistance that guests add to the (011) twin boundary of NiSi (MnP type)", "The resistance that Mg adds to conductors' grain boundaries"], "method": "Landauer transmission at zero bias between two semi-infinite perfect crystals, from plane-wave PAW DFT in our DFT code, in r²SCAN, PBEsol and LAK (the meta-GGA of Lebeda, Aschebrock and Kümmel), all on one structure. The junction's potential comes from a slab of 140 atoms, with about 15 Å or more of each crystal, k-points that span 38 Å or more, a Gaussian smearing of 0.1 eV and no search for lower electronic states. Each crystal's potential comes from a bulk run of its own. The plane waves fade out smoothly around 480 eV in r²SCAN, 360 eV in PBEsol and 570 eV in LAK. The conductance per area, G, is averaged over the electrons' energies at 300 K, with the atoms at rest, and is summed over 1,086 inequivalent k-points in r²SCAN, which the program refined. With G₁ and G₂ the perfect crystals' ballistic conductances, the specific resistance is 1/G − (1/G₁ + 1/G₂)/2, a formula that takes the arriving electrons' directions to be randomised. 1 fΩ m² is 10⁻¹⁵ Ω m². Those sizes and methods are of the cell with 3.01 guests per nm². The clean boundary has the same cutoffs, in its own repeat.", "structure_found_by": "The clean boundary is flat, ordered and at 0 K. 854 trials on interatomic potentials, ranked by the learned potential PET-MAD, proposed its forms, at the crystal's own composition. r²SCAN relaxed the best in a periodic bicrystal, whose boundaries are about 14 Å apart, and this is the lowest that ended soundly, or the simplest that ties with it. It was then set between two perfect crystals at r²SCAN's lattice, which were held at the offset of that bicrystal's grains, and r²SCAN relaxed the 20 Å between them again, in a slab with about 7 Å or more of each. At 1.51 guests per nm², a learned potential proposed the guest's sites, r²SCAN relaxed 4 of them, and the lowest sound one was taken. Each denser cell starts from that site in a smaller repeat, with no new search, so it needn't be the lowest form at its coverage, and whether it would form wasn't calculated. Every cell was relaxed as a bicrystal with guests at one of its two boundaries, whose grains could part and slide, and then between perfect crystals as the clean one was. The guests are an ordered array, and not a random one. The dilute guest had no moment over 0.1 μB, so no cell has spin.", "tests": "On 15 ordered grain boundaries in 11 conductors, 25 Å of each crystal in the slab changed the resistance by at most 0.5%. Relaxing a region about 10 Å thicker around each of those boundaries changed its resistance by at most 2%. As a second code, SIESTA with TBtrans repeated 200 of our smaller ordered boundaries in PBEsol, on the same structures and by the same formula. Of those, 95 had a guest, and 183 were drawn at random. It gave no result on 2 more. Our DFT code's whole resistance differed from SIESTA's by a median 1.3%, and by at most 20%. In seven null tests, in which the guest was the host's own atom in a shaken supercell, the resistance came within 1.5% of the clean boundary's, and our margin for a real change is twice that. Without the refined run, what the guests add in the main method moved by a median 0.2% of the clean boundary's resistance, and by at most 3%, in 51 cells of 19 cases. A null test at copper's coherent twin was then 3.6% off, so without that run the margin is 7% at a boundary that reflects under a tenth.", "lab_check": "We found no usable measurement of what a known amount of an impurity adds to a boundary's resistance. On elemental metals' clean boundaries this method missed its lab check, as in earlier studies, since real polycrystals resisted up to several times as much.", "the_dilute_site": {"about": "In r²SCAN, PBEsol and RPBE, on r²SCAN's structures, scaled to each method's lattice, at a fixed length and at 0 K. A negative energy favours the boundary over the guest's lowest such site in the bulk. In 20 tests, twice the area moved such an energy by about 0.04 eV on average (3 to 6% of the mean size), and by 0.2 eV at most. The lab check above isn't of these energies.", "sort": "in place of Ni", "distance_from_the_boundary's_plane_A": 0.0, "segregation_energy_eV": {"r²SCAN": -0.84, "PBEsol": -0.79, "RPBE": -0.72}}, "by_coverage": [{"guests_per_nm2": 1.51, "guests'_spacing_along_their_rows_and_between_those_A": [8.3, 8.0], "doubts": ["Some of these results are doubtful; see the notes after them."], "results": {"r²SCAN": {"specific_resistance_fOhm_m2": 1.75, "conductance_per_fOhm_m2": 0.2839, "perfect_crystal's_ballistic_conductance_per_fOhm_m2": 0.563, "percent_of_channels_reflected": 49.6, "program's_estimate_of_the_k_sum's_error_in_the_conductance_percent": 0.8}, "PBEsol": {"specific_resistance_fOhm_m2": 1.71, "conductance_per_fOhm_m2": 0.2886, "perfect_crystal's_ballistic_conductance_per_fOhm_m2": 0.57, "percent_of_channels_reflected": 49.4, "program's_estimate_of_the_k_sum's_error_in_the_conductance_percent": 0.7}, "LAK": {"specific_resistance_fOhm_m2": 1.78, "conductance_per_fOhm_m2": 0.2801, "perfect_crystal's_ballistic_conductance_per_fOhm_m2": 0.559, "percent_of_channels_reflected": 49.9, "program's_estimate_of_the_k_sum's_error_in_the_conductance_percent": 0.7}}, "clean_boundary's_specific_resistance_fOhm_m2": {"r²SCAN": 1.84, "PBEsol": 1.78, "LAK": 1.89}, "added_resistance_fOhm_m2": {"r²SCAN": -0.09, "PBEsol": -0.07, "LAK": -0.11}, "added_as_percent_of_the_clean": {"r²SCAN": -5, "PBEsol": -4, "LAK": -6}, "agreement": "All 3 methods with a value have it lower the resistance, by 4% to 6%.", "in_r²SCAN": {"guest's_neighbours_within_1.25_times_its_shortest_bonds_A": {"Si": [2.51, 2.51, 2.54, 2.54, 2.73, 2.73], "Ni": [2.54, 2.62, 2.62, 2.91, 2.91]}, "widening_over_the_clean_boundary_A": 0.12, "grains'_slide_from_the_start_A": 0.01, "largest_change_in_a_distance_under_3.5_A_from_the_start_A": 0.03, "guest's_Bader_charge_e": 1.6}, "notes_on_the_results": {"doubts": ["In r²SCAN and PBEsol and LAK this cell or the clean one lacks the second, refined self-consistent run, so their difference is less sure."]}}, {"guests_per_nm2": 3.01, "guests'_spacing_along_their_rows_and_between_those_A": [5.1, 6.5], "doubts": ["Some of these results are doubtful; see the notes after them."], "results": {"r²SCAN": {"specific_resistance_fOhm_m2": 2.05, "conductance_per_fOhm_m2": 0.2615, "perfect_crystal's_ballistic_conductance_per_fOhm_m2": 0.562, "percent_of_channels_reflected": 53.5, "program's_estimate_of_the_k_sum's_error_in_the_conductance_percent": 0.7}, "PBEsol": {"specific_resistance_fOhm_m2": 1.95, "conductance_per_fOhm_m2": 0.2695, "perfect_crystal's_ballistic_conductance_per_fOhm_m2": 0.569, "percent_of_channels_reflected": 52.7, "program's_estimate_of_the_k_sum's_error_in_the_conductance_percent": 0.6}, "LAK": {"specific_resistance_fOhm_m2": 2.11, "conductance_per_fOhm_m2": 0.2562, "perfect_crystal's_ballistic_conductance_per_fOhm_m2": 0.558, "percent_of_channels_reflected": 54.1, "program's_estimate_of_the_k_sum's_error_in_the_conductance_percent": 0.7}}, "clean_boundary's_specific_resistance_fOhm_m2": {"r²SCAN": 1.84, "PBEsol": 1.78, "LAK": 1.89}, "added_resistance_fOhm_m2": {"r²SCAN": 0.21, "PBEsol": 0.17, "LAK": 0.23}, "added_as_percent_of_the_clean": {"r²SCAN": 11, "PBEsol": 10, "LAK": 12}, "agreement": "All 3 methods with a value have it raise the resistance, by 10% to 12%.", "in_r²SCAN": {"guest's_neighbours_within_1.25_times_its_shortest_bonds_A": {"Si": [2.54, 2.57, 2.61, 2.62, 2.67, 2.86], "Ni": [2.61, 2.62, 2.68, 2.84]}, "widening_over_the_clean_boundary_A": 0.38, "grains'_slide_from_the_start_A": 0.24, "largest_change_in_a_distance_under_3.5_A_from_the_start_A": 0.69, "guest's_Bader_charge_e": 1.6}, "notes_on_the_results": {"doubts": ["From its start at the searched site the grains slid by 0.2 Å, and neighbours' distances changed by up to 0.7 Å. So the boundary has changed its form, and the added resistance includes that.", "In r²SCAN and PBEsol and LAK this cell or the clean one lacks the second, refined self-consistent run, so their difference is less sure."]}}], "the_boundary": {"about": "In r²SCAN, for the clean boundary in the periodic bicrystal. A bond joins unlike atoms within 2.94 Å. An atom is disturbed if its neighbours lie, as a root mean square, over a tenth of the shortest bond from their places in either grain.", "lattice_constants_A": [5.111, 3.345, 5.569], "energy_J_m2": 0.279, "excess_volume_A3_per_A2": 0.04, "repeat's_area_A2": 33.2, "the_boundary's_plane_is": "a glide plane", "disturbed_atoms_per_nm2": 12.0, "net_bonds_missing_per_nm2": 0.0, "shortest_distances_A": {"bicrystal": {"Ni–Ni": 2.6, "Ni–Si": 2.22, "Si–Si": 2.59}, "bulk": {"Ni–Ni": 2.64, "Ni–Si": 2.26, "Si–Si": 2.65}}}, "structure_at_3.01_guests_per_nm2": {"guest's_place_among_the_atoms_between_counted_from_0": 29, "repeat_in_the_plane_A": [[5.111, 0.0, 0.0], [0.0, 6.4961, 0.0]], "lower_crystal": {"fills_the_heights_below_A": 4.331, "vectors_A": [[5.111, 0.0, 0.0], [0.0, 6.4961, 0.0], [0.0, 1.7221, 2.8673]], "atoms_A": [["Ni", -1.235, -0.543, 5.59], ["Ni", 1.242, 2.706, 5.59], ["Ni", 3.797, 2.122, 5.94], ["Ni", 1.32, -1.126, 5.94], ["Si", -0.361, 2.348, 3.853], ["Si", 0.367, 0.822, 6.721], ["Si", 2.923, -0.769, 7.676], ["Si", 2.195, 0.757, 4.809]]}, "atoms_between_A": [["Si", 2.924, 3.989, 4.811], ["Si", 2.195, 0.74, 4.81], ["Ni", 3.876, 5.937, 5.593], ["Ni", 1.244, 2.686, 5.588], ["Ni", 3.8, 2.103, 5.936], ["Ni", 1.32, 5.353, 5.931], ["Si", 0.37, 0.803, 6.73], ["Si", 4.747, 4.053, 6.722], ["Si", 2.206, 2.464, 7.671], ["Si", 2.921, 5.716, 7.676], ["Ni", 1.241, 4.412, 8.434], ["Ni", 3.876, 1.159, 8.469], ["Ni", 3.793, 3.841, 8.817], ["Ni", 1.328, 0.585, 8.82], ["Si", 0.371, 2.537, 9.566], ["Si", 4.779, 5.772, 9.594], ["Si", 2.164, 4.169, 10.54], ["Si", 2.921, 0.899, 10.569], ["Ni", 3.874, 2.862, 11.302], ["Ni", 1.239, 6.112, 11.4], ["Ni", 1.311, 2.283, 11.644], ["Ni", 3.796, 5.48, 11.644], ["Si", 4.718, 0.962, 12.444], ["Si", 0.355, 4.201, 12.505], ["Si", 2.929, 2.645, 13.378], ["Si", 2.267, 5.796, 13.428], ["Ni", 3.87, 4.511, 14.216], ["Ni", 3.799, 0.79, 14.548], ["Ni", 1.261, 3.967, 14.621], ["Mg", 1.239, 1.294, 14.766], ["Si", 4.518, 2.828, 15.623], ["Si", 5.091, 5.701, 15.729], ["Si", 2.315, 4.375, 16.562], ["Si", 3.014, 1.042, 16.743], ["Ni", 1.231, 2.458, 17.354], ["Ni", 1.282, 6.262, 17.616], ["Ni", 3.856, 5.602, 17.671], ["Ni", 3.786, 2.989, 17.788], ["Si", 0.416, 4.309, 18.551], ["Si", 4.786, 1.077, 18.58], ["Si", 2.156, 2.719, 19.496], ["Si", 2.818, 5.999, 19.599], ["Ni", 3.845, 4.054, 20.26], ["Ni", 1.188, 0.806, 20.344], ["Ni", 3.758, 1.387, 20.665], ["Ni", 1.281, 4.596, 20.691], ["Si", 4.72, 5.924, 21.45], ["Si", 0.311, 2.683, 21.46], ["Si", 2.16, 1.031, 22.418], ["Si", 2.9, 4.275, 22.382], ["Ni", 1.212, 5.569, 23.202], ["Ni", 3.84, 2.333, 23.194], ["Ni", 1.286, 2.92, 23.536], ["Ni", 3.765, 6.158, 23.533], ["Si", 4.712, 4.215, 24.317], ["Si", 0.333, 0.968, 24.315]], "upper_crystal": {"fills_the_heights_above_A": 24.797, "vectors_A": [[-5.111, 0.0, 0.0], [0.0, -6.4961, 0.0], [0.0, -1.7221, 2.8673]], "atoms_A": [["Ni", 6.32, 5.606, 23.188], ["Ni", 3.843, 2.358, 23.188], ["Ni", 1.288, 2.941, 23.538], ["Ni", 3.765, 6.189, 23.538], ["Si", 5.446, 2.715, 21.452], ["Si", 4.718, 4.241, 24.319], ["Si", 2.162, 5.832, 25.275], ["Si", 2.89, 4.306, 22.407]]}}, "run_times": ["r²SCAN relaxation between two leads, in our DFT code (96 atoms): 15 s on one H200.", "r²SCAN relaxation of a bicrystal and its third vector, in our DFT code, 4 runs (80 to 160 atoms): 22 to 183 s each on 32 vCPUs (AMD EPYC, Intel Xeon).", "r²SCAN relaxation between two leads, in our DFT code, 2 runs (96 to 192 atoms): 93 to 397 s each on 32 vCPUs (AMD EPYC).", "r²SCAN transmission in our DFT code, 2 runs (140 to 280 atoms): 128 to 307 s each on one H100.", "PBEsol transmission in our DFT code, 2 runs (140 to 280 atoms): 191 to 467 s each on one H100.", "LAK transmission in our DFT code, 3 runs (140 to 280 atoms): 76 to 432 s each on one H100.", "r²SCAN transmission in our DFT code (140 atoms): 1,315 s on 32 vCPUs (AMD EPYC).", "PBEsol transmission in our DFT code (140 atoms): 1,301 s on 32 vCPUs (AMD EPYC 9755)."]}